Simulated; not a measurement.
{"formula": "BaCl2", "space_group": "P-62m", "property": "relaxed structure and formation energy", "method": {"name": "r²SCAN+rVV10", "program": "our DFT code"}, "notes": ["A learned potential took the relaxation's first steps, and DFT finished it. No distortion of lower symmetry was looked for, except any that an order of spins or orbitals brings, so the crystal may be unstable against one.", "The hull is built from a list of measured and predicted phases of these elements, in the same method. Most of those were relaxed by a learned potential and then loosely by DFT, which in a few left the potential's cell as it was.", "A label such as Ba1 counts that element's sites, in the structure's order.", "The formation energy is relative to bcc Ba and Cl₂ molecules.", "The gap of a halide in r²SCAN+rVV10 is typically 25 to 35% too narrow, by our tests."], "structure": {"cell": {"a": 8.052, "c": 4.613}, "sites": [["Ba", "1a", 0, 0, 0], ["Ba", "2d", "1/3", "2/3", 0.5], ["Cl", "3f", 0.4109, 0, 0], ["Cl", "3g", 0.7439, 0, 0.5]], "relaxed_in": "r²SCAN+rVV10", "before_relaxation": {"source": "a calculated one from the Materials Project", "space_group": "P-62m", "cell": {"a": 8.149, "c": 4.675}, "sites": [["Ba", "1a", 0, 0, 0], ["Ba", "2d", "1/3", "2/3", 0.5], ["Cl", "3f", 0.4101, 0, 0], ["Cl", "3g", 0.7437, 0, 0.5]]}}, "values": {"formation_energy_eV_per_atom": -3.028, "energy_above_hull_meV_per_atom": 0, "cohesive_energy_eV_per_atom": 4.64, "band_gap_eV": 5.0, "gap_is_direct": true, "least_direct_gap_eV": 5.0, "density_g_per_cm3": 4.0, "volume_Å3_per_atom": 28.78, "magnetic_order": "none", "dimensions_of_bonding": 3, "is_polar": false, "nearest_neighbours_Å": {"Ba–Cl": 3.04}, "neighbours": {"Ba1": "9 Cl (6 at 3.09 and 3 at 3.31 Å) [BaCl₉ tricapped trigonal prism]", "Ba2": "9 Cl (3 at 3.04 and 6 at 3.35 Å) [BaCl₉ tricapped trigonal prism]", "Cl1": "5 Ba (1 at 3.31 and 4 at 3.35 Å)", "Cl2": "4 Ba (2 at 3.04 and 2 at 3.09 Å)"}, "lowest_mixture_of_other_formulas": [{"formula": "Cl2", "space_group": "Cmce", "share_of_atoms": 0.667, "formation_energy_eV_per_atom": -0.207, "structure_is_from": "the Materials Project"}, {"formula": "Ba", "share_of_atoms": 0.333}], "energy_above_that_mixture_meV_per_atom": -2890}, "measured": ["Measured on BaCl2 (Pnma): cohesive energy 4.429 eV per atom (298 K, enthalpy of atomisation at 298.15 K).", "Measured on BaCl2 (Pnma): cohesive energy 312.1 kcal/mol (298 K).", "Measured on BaCl2 (Pnma): cohesive energy 4.416 eV per atom (experimental atomization energy per formula unit).", "Measured on BaCl2 (Pnma): density 3.86 g/cm³ (anhydrous).", "Measured on BaCl2 (Pnma): density 3.9 g/cm³ (298 K).", "Measured on BaCl2 (α, monoclinic): density 3.856 g/cm³ (297 K).", "Measured on BaCl2 (Pnma): formation enthalpy -858.5 kJ/mol, or -2.966 eV/atom (298 K, experimental value from the JANAF tables).", "Measured on BaCl2 (Pnma): formation enthalpy -858.5 kJ/mol (298 K, experimental value from the JANAF tables).", "Measured on BaCl2 (Fm-3m): volume 32.95 Å³/atom (diffraction)."], "repeats": [{"of": "relaxation and ground state", "report": ["VASP relaxed BaCl₂ again in r²SCAN+rVV10, from our DFT code's structure but with its own starting spins, with VASP's own PAW files and energies of the elements. Our DFT code's values are in brackets.", "It has space group P-62m, with a = 8.054 Å (8.052 Å), c = 4.614 Å (4.613 Å).", "Formation energy: −3.021 eV per atom (−3.028).", "Volume: 28.80 Å³ per atom (28.78).", "Gap: 5.00 eV (5.00)."], "run_times": {"this_calculation": ["The learned potential PET-OMat, finite-difference Hessian to precondition DFT's relaxation (9 atoms): 8 s on 4 vCPUs (Intel Xeon)."]}}], "notes_on_the_results": {"notes": ["Through its 9 Cl, Ba1 shares faces with 2 Ba, and edges with 12 Ba. Through its 9 Cl, Ba2 shares faces with 5 Ba, edges with 6 Ba, and corners with 6 Ba.", "Another structure of this formula, a measured one (COD 1528836) in space group Pnma, lies 2 meV per atom below the crystal, which counts as a tie, and has nearly the same volume.", "The relaxed crystal is itself among the listed phases, one from the Materials Project, and the Materials Project or the COD lists a sample in its space group.", "No moments survive from a start with parallel spins.", "The band gap is direct, at Γ."], "on_the_method": {"known_error": "On compounds with a large volume per atom in our tests, it missed measured formation enthalpies by 0.06 eV per atom and volumes by 1.7% on average. Its competing phases and elements may have used any of our builds. Put on one zero, their energies agreed within 0.13 meV per atom in nine of ten, but about one magnetic run in fifty ended in another state."}}, "run_times": {"relaxation_and_ground_state": ["Our DFT code, r²SCAN+rVV10 single point, 2 runs (9 atoms): 10 s (45 k-points, spin-polarised) and 10 s (200 k-points) on 4 vCPUs (AMD EPYC).", "Our DFT code, r²SCAN+rVV10 relaxation (9 atoms, 45 k-points, 5 steps): 10 s on 4 vCPUs (AMD EPYC).", "Our DFT code, r²SCAN+rVV10 single point with band energies, 2 runs (9 atoms, 45 k-points): 6 s (bands at 3 k-points) and 18 s (bands at 49 k-points) on 4 vCPUs (AMD EPYC).", "Together these used 3.6 vCPU-minutes."]}}